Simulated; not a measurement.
{"film": "amorphous In–Ga–Zn oxide (In:Ga:Zn = 3:1:1)", "defect": "one added H", "method": "Plane-wave PAW DFT in VASP 6.6.1, with the potentials In_d, Ga_d_GW, Zn, O and H, at 450 eV, in a periodic amorphous cell of about 72 metal atoms, made self-consistent at the one k-point (¼, ¼, ¼). Each run begins with a rough one in PBEsol, which in a charged cell gives a BRMIX warning, as it starts from neutral atoms. Every run is a single point at a structure that r²SCAN relaxed in our DFT code, in a cell that a learned potential had quenched. A defect's structure is a minimum from a search about one site. It needn't be the lowest there, nor its charge the stable one. The cell has one defect for about 100 O, and a uniform background cancels any charge. Its O are matched to the perfect film's by the least movement, which also names any vacant site, and a distance from the defect is from the nearest of that site and its H. r²SCAN and LAK are meta-GGAs, and HSE06 is a screened hybrid. A quadrupole coupling, as NMR sees it, is C_Q = eQV_zz/h, where V_zz is the largest principal value in size of the electric field gradient at the nucleus, with the atoms at rest and no spin. η is that tensor's asymmetry, from 0 to 1, and near 1 the sign of C_Q means little. Q is 2.85783 for ²H, −25.58 for ¹⁷O, 772 for ¹¹⁵In, 107 for ⁷¹Ga and 122 for ⁶⁷Zn, in mb (Pyykkö, Mol. Phys. 116, 1328, 2018), the last good to 8%. The cores are frozen, so their polarisation is left out. The atoms described are any H, any hydroxyl's O, the nearest metal to any H on metal and, where electrons are trapped, the nearby metal or pair of metals whose spheres gain most s electrons in r²SCAN. Beside an H, those must also match the metals that hold the electrons in our DFT code. If that leaves no O or no metal, the most changed one is added, which is that within 4 Å whose 1s level the defect moves most, up or down. In, Ga and Zn count as bonded to O within 2.65, 2.35 and 2.5 Å, and to H within 2.45, 2.2 and 2.25, and H to O within 1.3.", "film's_making": "The film is modelled by 8 cubic, periodic and stoichiometric cells of 168 atoms, with no surface and no hydrogen of their own. A learned potential cooled each from a melt, at 10 K/ps from 1,900 to 700 K, at no pressure. r²SCAN relaxed the cells to zero pressure, though a cube keeps a shear stress of about 1 GPa, and aged them: it put a vacancy (neutral, and +2) or a proton at each O, or a hydride beside each metal atom, relaxed, undid that and relaxed again, and kept any form that was over 0.04 eV lower with no O–O or metal–metal bond. A wider search can still find lower ones. A sputtered or ALD film isn't made so, and its structure may differ.", "known_errors": "Against PySCF's r²SCAN with all electrons in 11 small molecules, the gradients at In, Ga and Zn were on average 10 to 12% too small with the usual potentials, and 2 to 4% with semicore ones, which free the next s and p shells. With either they were about 4% too small at O, and 3% too large at H. In four cells of amorphous InGaZnO₄, semicore potentials raised In's by 10%, Ga's by 9% and Zn's by 4%. No value here is corrected for that. In five defects' cells with the usual potentials, a cutoff of 600 eV or four k-points moved an element's in r²SCAN by under 1% on average. No larger cell was tried, and no second code has repeated a film.", "lab_check": "Against seven measured couplings of Zn, Ga and O in crystalline oxides and hydroxides, r²SCAN's median miss was 20%, which misses our bar of 15%, LAK's 20% and HSE06's 18%. r²SCAN's were 20 to 26% too small at three Ga, 43% at the one Zn, and up to 17% too large at three O. With semicore potentials, which we tried afterwards, its median miss was 18%. We found none at In or H, or in a film.", "series": "Quadrupole couplings: added H atoms in amorphous In–Ga–Zn oxide (In:Ga:Zn = 3:1:1)", "cell": {"name": "cell 4, site 144", "atoms_with_no_defect": "In42 Ga14 Zn14 O98", "side_Å": 13.01, "film's_density_g/cm³": 6.27}, "charge": "−1", "hydrogen_is": "H on metal", "atoms_within_4_Å_of_the_defect_or_described_below,_by_their_numbers_in_this_cell,_xyz_in_Å": "H 168: 0.00 0.00 0.00; Ga 47: -1.35 -0.31 -0.93; In 23: 1.05 0.00 1.45; O 116: -1.90 1.37 -0.13; O 103: -0.20 -0.81 -2.30; O 144: 2.49 -0.17 -0.13; O 112: -2.30 -1.26 0.37; Zn 57: 1.80 -0.97 -1.78; O 155: 0.91 -2.40 1.06; O 80: 0.73 2.19 1.65; O 151: -0.78 -0.63 2.67; In 6: -1.08 -2.53 1.68; In 8: -2.64 0.37 1.88; In 14: -1.06 3.09 0.83; O 122: -2.84 0.04 -2.15; O 117: 2.35 2.30 -1.65; O 92: 2.73 0.18 2.68; Zn 65: 3.51 1.67 -0.28; O 164: -1.80 2.29 2.72", "about_this_form": ["This form came from a search for H on metal, which usually isn't the lowest at this charge: in r²SCAN a hydroxyl beside a metal–metal bond is often lower."], "nuclei": [{"nucleus": "²H of atom 168", "is": "an H on metal", "neighbours_(and_how_many_O_each_metal_has)": "Ga at 1.67 Å (4 O), In at 1.79 Å (5 O); nearest O at 2.35 and 2.44 Å", "C_Q_MHz": {"r²SCAN": 0.103, "LAK": 0.107, "HSE06": 0.106}, "η": {"r²SCAN": 0.04, "LAK": 0.05, "HSE06": 0.04}}, {"nucleus": "¹⁷O of atom 144", "is": "the most changed O within 4 Å", "neighbours_(and_how_many_O_each_metal_has)": "Zn at 1.96 Å (4 O), Zn at 1.98 Å (5 O), Zn at 2.11 Å (4 O), In at 2.14 Å (5 O)", "from_the_defect_Å": 2.5, "in_the_perfect_film": "Zn at 1.96 Å (4 O), Zn at 2.06 Å (5 O), In at 2.08 Å (5 O), Zn at 2.14 Å (4 O)", "moved_from_there_Å": 0.18, "in_the_perfect_film_in_r²SCAN": {"C_Q_MHz": 3.46, "η": 0.24}, "C_Q_MHz": {"r²SCAN": -3.28, "LAK": -3.17, "HSE06": -3.33}, "η": {"r²SCAN": 0.32, "LAK": 0.23, "HSE06": 0.39}}, {"nucleus": "⁷¹Ga of atom 47", "is": "the nearest metal to an H on metal", "neighbours": "O at 1.86, 1.87, 1.94 and 1.96 Å; H at 1.67 Å; nearest metal Ga at 3.07 Å", "from_the_defect_Å": 1.67, "in_the_perfect_film": "O at 1.80, 1.82, 1.88 and 1.89 Å; nearest metal Ga at 3.03 Å", "moved_from_there_Å": 0.17, "in_the_perfect_film_in_r²SCAN": {"C_Q_MHz": -24.1, "η": 0.86}, "C_Q_MHz": {"r²SCAN": -17.5, "LAK": -17.5, "HSE06": -18.6}, "η": {"r²SCAN": 0.97, "LAK": 0.99, "HSE06": 0.91}}], "other_atoms_within_4_Å": {"columns": "the atom (and its neighbours), its distance from the defect in Å, C_Q in MHz in the perfect film in r²SCAN, the same here in r²SCAN, LAK and HSE06, and η here in r²SCAN", "rows": ["In 23 (5 O and 1 H, was 5 O) 1.79 -169 -266 -267 -278 0.81", "O 116 (In2Ga2) 2.35 3.61 2.27 2.05 2.42 0.65", "O 103 (InGaZn) 2.44 4.79 3.59 3.34 3.75 0.43", "O 112 (In2Ga) 2.65 3.09 2.87 2.68 2.96 0.62", "Zn 57 (4 O) 2.71 20.6 17.3 17.7 17.7 0.93", "O 155 (In4) 2.78 2.79 -3.37 -3.25 -3.50 0.80", "O 80 (In4) 2.84 2.52 1.79 1.75 1.83 0.45", "O 151 (In3Zn) 2.85 -3.20 -1.55 -1.52 -1.54 0.54", "In 6 (5 O) 3.23 299 -267 -266 -281 0.86", "In 8 (6 O) 3.26 202 196 195 206 0.39", "In 14 (6 O) 3.38 153 171 167 181 0.39", "O 122 (In2Ga2, was In2Ga) 3.57 3.32 2.54 2.39 2.71 0.86", "O 117 (GaZn2) 3.68 4.88 4.81 4.46 4.97 0.95", "O 92 (In2Zn2) 3.83 4.26 4.25 3.98 4.43 0.24", "Zn 65 (4 O) 3.90 26.0 25.6 26.3 26.1 0.59", "O 164 (In4) 3.98 2.08 1.87 1.71 2.04 0.93"]}, "run_times": ["r²SCAN ground state, with core levels and field gradients, in VASP, 2 runs (168 to 169 atoms): 760 to 842 s each on 16 vCPUs (AMD EPYC).", "LAK ground state, with core levels and field gradients, in VASP (169 atoms): 923 s on 16 vCPUs (AMD EPYC).", "HSE06 ground state, with core levels and field gradients, in VASP (169 atoms): 3,142 s on 16 vCPUs (AMD EPYC)."]}